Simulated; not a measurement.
{"material": "P6/mmm LaCu₂(10-11) on P6/mmm ScB₂(0001)", "family": "joints between two conductors", "design": {"substrate": "ScB2", "film": "LaCu2", "fit": 1}, "method": "One abrupt interface between two stoichiometric slabs in vacuum, at 0 K, with the film strained to the substrate. Indices are on the axes of each space group's standard setting. Each crystal was relaxed beforehand in r²SCAN+rVV10 in VASP. The learned potential PET-MAD ranked its faces and endings, and with D3 chose the arrangement, and but for magnetic metals and some other magnets set the film's thinning and inner displacements and each slab's far face, which DFT holds as they are. r²SCAN+rVV10 in our DFT code (PAW, 480 eV, dipole correction) relaxed up to 6 Å on each side of the interface, and the same atoms of each slab alone, for up to three pairs of endings. The values are those of the pair with the highest work of separation less the cost of its two cuts, which is the potential's less what the bare slabs gain in DFT.", "check_against_measurements": {"summary": "The works were compared with published values for 30 pairs. The 6 pairs of solid elements, whose values rest on estimated surface energies, were 0.27 J/m² off (root mean square), but the 24 of a metal on a carbide, nitride or boride, mostly measured as liquid drops and then raised by 28% (the median by which the solid metals' calculated surface energies exceed their liquids' measured surface tensions), were 1.3 J/m² too high on average, and their differences hardly beat predicting none (1.15 against 1.26 J/m²). The work functions of 41 faces, nearly all of elements, were 0.31 eV off, and 0.11 eV too low on average. Works between other compounds, and the distance, are unchecked. About a fifth of the library was added after this comparison: most of its magnets, ordered alloys and semimetals, every crystal of over 24 atoms, and those with Pr, Nd or a noble gas.", "properties": {"work of separation": {"bar": "missed, with an error in a change of 1.18 J/m², against a bar of 0.45 and 1.44 for predicting no change", "least_change_taken_as_resolved": "1.45 J/m²"}, "contact potential": {"bar": "missed, with an error in a change of 0.41 eV, against a bar of 0.30 and 0.82 for predicting no change", "least_change_taken_as_resolved": "0.45 eV"}}}, "warnings": ["Nothing tests how far the two crystals would react in time, or whether this interface could be grown. Other faces, endings or oxygen contents can give very different values."], "caution": "Some of these results are doubtful; see the notes after them.", "substrate": {"formula": "ScB2", "space_group": "P6/mmm", "lattice_lengths_A": [3.143, 3.143, 3.53], "face": "(0001)", "cells_in_the_ending": 1, "outer_planes_before_relaxing": "B₂, Sc at 1.8 Å", "on_the_relaxed_bare_face": "each element's outermost atom lies at a depth of 0.0 Å for B and 1.6 Å for Sc", "bare_work_function_eV": 5.65}, "film": {"formula": "LaCu2", "space_group": "P6/mmm", "lattice_lengths_A": [4.283, 4.283, 3.848], "face": "(10-11)", "cells_in_the_ending": 1, "outer_planes_before_relaxing": "Cu, La at 0.4 Å, Cu at 0.9 Å, Cu at 2.7 Å", "on_the_relaxed_bare_face": "each element's outermost atom lies at a depth of 0.0 Å for Cu and 0.2 Å for La", "note": "The lattice lengths are the unstrained crystal's, and the bare levels the strained film's.", "bare_work_function_eV": 3.16}, "fit": "3 cells of LaCu₂(10-11) on 8 of ScB₂(0001), with [01-1-1] along [5-4-10], in 68.5 Å² and 141 atoms; the film is strained by +1.9% and −2.1% in the plane and +0.6% along its normal", "values": {"work_of_separation_J_per_m2": 4.5, "shortest_distance_across_A": 2.07, "contact_potential_eV": -2.49}, "standard_errors": {}, "definitions": {"work_of_separation_J_per_m2": "The energy to part the interface into two relaxed slabs, with the film still strained.", "shortest_distance_across_A": "The shortest distance between an atom of the substrate and one of the film.", "contact_potential_eV": "The film's work function less the substrate's, on the bare faces that join."}, "search": ["the learned potential PET-MAD, with D3's dispersion, relaxed 32 placings of 2 pairs of endings, and has a work of separation of 4.58 J/m² for this one", "ScB₂ ends, before relaxing and in one cell of its face, in B₂, Sc at 1.8 Å", "LaCu₂ ends, before relaxing and in one cell of its face, in Cu, La at 0.4 Å, Cu at 0.9 Å, Cu at 2.7 Å"], "other_endings": [], "bonding": "shortest distance across 2.07 Å (Cu–B, the film's atom first); contacts within 1.17 times their covalent radii and 0.7 Å of both atoms' shortest: Cu–B 40.9 per nm² at 2.07–2.40 Å, La–B 17.5 per nm² at 2.72–2.89 Å", "structure": {"cell_A": [[-1.572, 8.167, 0.0], [-7.858, -2.722, 0.0], [0.0, 0.0, 38.4]], "symbols": "Sc B B Sc B B Sc B B Sc B B Sc B B Sc B B Sc B B Sc B B Sc B B Sc B B Sc B B Sc B B Sc B B Sc B B Sc B B Sc B B Sc B B Sc B B Sc B B Sc B B Sc B B Sc B B Sc B B Sc B B Sc B B Sc B B Sc B B Sc B B Sc B B Sc B B Sc B B Sc B B Cu La Cu Cu La Cu Cu La Cu Cu La Cu Cu La Cu Cu La Cu Cu La Cu Cu La Cu Cu La Cu Cu La Cu Cu La Cu Cu La Cu Cu La Cu Cu La Cu Cu La Cu", "substrate_atoms": 96, "positions_from_the_learned_potential_A": [[-6.29, 0.0, 6.68], [-6.29, 1.81, 8.39], [-4.72, 0.91, 8.39], [-6.29, 0.0, 10.18], [-6.29, 1.81, 11.93], [-4.71, 0.91, 11.93], [-6.29, -0.0, 13.7], [-6.29, 1.81, 15.45], [-4.71, 0.91, 15.45], [-6.28, -0.01, 17.21], [-6.33, 1.79, 18.9], [-4.7, 0.9, 18.92], [-7.86, 2.73, 6.68], [-7.86, 4.54, 8.39], [-6.29, 3.63, 8.39], [-7.86, 2.72, 10.18], [-7.86, 4.54, 11.93], [-6.29, 3.63, 11.93], [-7.86, 2.72, 13.7], [-7.85, 4.53, 15.46], [-6.29, 3.63, 15.46], [-7.87, 2.71, 17.24], [-7.85, 4.52, 19.0], [-6.31, 3.62, 18.97], [-3.15, 0.0, 6.68], [-3.15, 1.81, 8.39], [-1.57, 0.91, 8.39], [-3.14, 0.0, 10.18], [-3.14, 1.81, 11.93], [-1.57, 0.91, 11.93], [-3.14, -0.0, 13.7], [-3.14, 1.81, 15.46], [-1.57, 0.91, 15.45], [-3.14, 0.02, 17.24], [-3.15, 1.85, 18.97], [-1.56, 0.93, 18.95], [-4.72, 2.73, 6.68], [-4.72, 4.54, 8.39], [-3.15, 3.63, 8.39], [-4.72, 2.72, 10.18], [-4.71, 4.54, 11.93], [-3.14, 3.63, 11.93], [-4.71, 2.72, 13.7], [-4.72, 4.54, 15.46], [-3.14, 3.63, 15.45], [-4.73, 2.72, 17.22], [-4.71, 4.54, 18.94], [-3.16, 3.64, 18.94], [-6.29, 5.45, 6.68], [-4.72, -0.91, 8.39], [-4.72, 6.35, 8.39], [-6.29, 5.45, 10.18], [-4.71, -0.91, 11.93], [-4.71, 6.35, 11.93], [-6.29, 5.44, 13.7], [-4.71, -0.91, 15.46], [-4.72, 6.35, 15.46], [-6.28, 5.44, 17.24], [-4.69, -0.91, 19.0], [-4.72, 6.38, 18.97], [-0.01, 0.0, 6.68], [-7.86, -0.91, 8.39], [-6.29, -1.82, 8.39], [-0.0, 0.0, 10.18], [-7.86, -0.91, 11.93], [-6.29, -1.81, 11.93], [0.0, 0.0, 13.7], [-7.86, -0.91, 15.45], [-6.28, -1.82, 15.45], [-9.42, 5.44, 17.21], [-7.83, -0.92, 18.91], [-6.26, -1.83, 18.96], [-1.58, 2.73, 6.68], [-1.58, 4.54, 8.39], [-7.86, 0.91, 8.39], [-1.57, 2.72, 10.18], [-1.57, 4.54, 11.93], [-7.86, 0.91, 11.93], [-1.57, 2.72, 13.7], [-1.57, 4.54, 15.46], [-7.86, 0.9, 15.45], [-1.57, 2.72, 17.23], [-1.6, 4.52, 18.97], [-7.87, 0.89, 18.95], [-3.15, 5.45, 6.68], [-3.15, 7.26, 8.39], [-1.57, 6.35, 8.39], [-3.14, 5.45, 10.18], [-3.14, 7.26, 11.93], [-1.57, 6.35, 11.93], [-3.14, 5.44, 13.7], [-3.14, 7.26, 15.45], [-1.57, 6.35, 15.45], [-3.15, 5.46, 17.22], [-3.14, 7.3, 18.9], [-1.56, 6.34, 18.92], [-5.44, 0.14, 31.72], [-6.14, 5.38, 31.52], [-7.33, -1.19, 31.06], [-1.1, 2.48, 29.42], [-5.93, 0.42, 28.83], [-6.6, 5.65, 28.48], [-6.54, -1.65, 26.69], [-3.51, -0.97, 26.23], [-6.26, 0.61, 25.78], [-7.93, 1.61, 24.12], [-7.19, -1.29, 23.38], [-4.29, -0.64, 23.53], [-6.18, 0.01, 20.31], [-3.0, 0.22, 21.15], [-0.85, 2.3, 20.71], [-3.34, 3.77, 31.72], [-2.47, 0.84, 31.52], [-5.23, 2.44, 31.06], [-6.87, 3.39, 29.42], [-3.83, 4.05, 28.83], [-2.93, 1.12, 28.48], [-4.44, 1.98, 26.69], [-1.42, 2.66, 26.23], [-4.16, 4.24, 25.78], [-5.8, 5.19, 24.16], [-4.84, 2.3, 23.53], [-1.78, 2.86, 23.05], [-2.97, 3.53, 21.12], [-7.98, 2.49, 21.15], [-4.94, 2.58, 20.26], [-9.11, 4.67, 31.72], [-8.23, 1.75, 31.52], [-3.14, 6.07, 31.06], [-4.77, 7.02, 29.42], [-1.73, 7.68, 28.83], [-8.69, 2.02, 28.48], [-2.34, 5.61, 26.69], [-7.18, 3.57, 26.23], [-2.07, 7.87, 25.78], [-2.21, 0.65, 24.12], [-2.82, 5.79, 23.53], [-7.84, 4.06, 23.52], [-9.39, 5.34, 20.32], [-6.2, 5.4, 21.13], [-3.13, 5.71, 20.25]], "relaxed_positions_A": [[-6.29, 0.0, 6.68], [-6.29, 1.81, 8.39], [-4.72, 0.91, 8.39], [-6.29, 0.0, 10.18], [-6.29, 1.81, 11.93], [-4.71, 0.91, 11.93], [-6.29, 0.0, 13.7], [-6.29, 1.82, 15.45], [-4.71, 0.91, 15.45], [-6.28, -0.01, 17.21], [-6.31, 1.8, 18.9], [-4.71, 0.9, 18.91], [-7.86, 2.73, 6.68], [-7.86, 4.54, 8.39], [-6.29, 3.63, 8.39], [-7.86, 2.72, 10.18], [-7.86, 4.54, 11.93], [-6.29, 3.63, 11.93], [-7.86, 2.72, 13.7], [-7.86, 4.53, 15.45], [-6.29, 3.63, 15.45], [-7.87, 2.71, 17.25], [-7.86, 4.52, 18.97], [-6.3, 3.62, 18.95], [-3.15, 0.0, 6.68], [-3.15, 1.81, 8.39], [-1.57, 0.91, 8.39], [-3.14, 0.0, 10.18], [-3.14, 1.81, 11.93], [-1.57, 0.91, 11.93], [-3.14, 0.0, 13.7], [-3.14, 1.82, 15.45], [-1.57, 0.91, 15.45], [-3.14, 0.01, 17.25], [-3.16, 1.85, 18.95], [-1.54, 0.92, 18.94], [-4.72, 2.73, 6.68], [-4.72, 4.54, 8.39], [-3.15, 3.63, 8.39], [-4.72, 2.72, 10.18], [-4.71, 4.54, 11.93], [-3.14, 3.63, 11.93], [-4.71, 2.72, 13.7], [-4.72, 4.54, 15.45], [-3.14, 3.63, 15.45], [-4.73, 2.73, 17.21], [-4.72, 4.54, 18.91], [-3.17, 3.65, 18.93], [-6.29, 5.45, 6.68], [-4.72, -0.91, 8.39], [-4.72, 6.35, 8.39], [-6.29, 5.45, 10.18], [-4.71, -0.91, 11.93], [-4.71, 6.35, 11.93], [-6.29, 5.44, 13.7], [-4.71, -0.91, 15.45], [-4.72, 6.35, 15.45], [-6.28, 5.44, 17.25], [-4.7, -0.9, 18.97], [-4.71, 6.37, 18.95], [-0.01, 0.0, 6.68], [-7.86, -0.91, 8.39], [-6.29, -1.82, 8.39], [-0.0, 0.0, 10.18], [-7.86, -0.91, 11.93], [-6.29, -1.81, 11.93], [0.0, 0.0, 13.7], [-7.86, -0.91, 15.45], [-6.28, -1.82, 15.46], [-9.42, 5.44, 17.21], [-7.82, -0.93, 18.89], [-6.26, -1.83, 18.93], [-1.58, 2.73, 6.68], [-1.58, 4.54, 8.39], [-7.86, 0.91, 8.39], [-1.57, 2.72, 10.18], [-1.57, 4.54, 11.93], [-7.86, 0.91, 11.93], [-1.57, 2.72, 13.7], [-1.57, 4.54, 15.45], [-7.86, 0.91, 15.45], [-1.57, 2.72, 17.24], [-1.61, 4.53, 18.95], [-7.85, 0.88, 18.94], [-3.15, 5.45, 6.68], [-3.15, 7.26, 8.39], [-1.57, 6.35, 8.39], [-3.14, 5.45, 10.18], [-3.14, 7.26, 11.93], [-1.57, 6.35, 11.93], [-3.14, 5.44, 13.7], [-3.15, 7.26, 15.45], [-1.57, 6.35, 15.45], [-3.15, 5.46, 17.21], [-3.14, 7.29, 18.9], [-1.56, 6.35, 18.91], [-5.49, 0.15, 31.81], [-6.19, 5.4, 31.62], [-7.38, -1.17, 31.16], [-1.15, 2.5, 29.52], [-5.98, 0.44, 28.92], [-6.65, 5.67, 28.58], [-6.59, -1.63, 26.78], [-3.56, -0.95, 26.33], [-6.31, 0.63, 25.87], [-7.96, 1.63, 24.19], [-7.21, -1.27, 23.45], [-4.3, -0.62, 23.61], [-6.19, 0.0, 20.29], [-3.0, 0.22, 21.13], [-0.8, 2.28, 20.72], [-3.4, 3.78, 31.81], [-2.52, 0.86, 31.62], [-5.28, 2.46, 31.16], [-6.92, 3.41, 29.52], [-3.88, 4.07, 28.92], [-2.98, 1.14, 28.58], [-4.49, 2.0, 26.78], [-1.47, 2.68, 26.33], [-4.21, 4.26, 25.87], [-5.86, 5.21, 24.22], [-4.86, 2.33, 23.58], [-1.78, 2.86, 23.1], [-2.89, 3.49, 21.13], [-7.98, 2.49, 21.13], [-4.89, 2.63, 20.25], [-9.16, 4.69, 31.81], [-8.28, 1.77, 31.62], [-3.19, 6.09, 31.16], [-4.82, 7.03, 29.52], [-1.78, 7.7, 28.92], [-8.74, 2.04, 28.58], [-2.4, 5.63, 26.78], [-7.23, 3.59, 26.33], [-2.12, 7.89, 25.87], [-2.24, 0.65, 24.19], [-2.86, 5.79, 23.59], [-7.88, 4.05, 23.6], [-9.39, 5.36, 20.3], [-6.22, 5.41, 21.11], [-3.15, 5.65, 20.25]], "largest_force_eV_per_A": 0.029}, "notes_on_the_results": {"warnings": ["The joined cell has rearranged, moving an atom of Cu in LaCu₂ by 1.7 Å, and another search could end elsewhere."]}, "run_times": ["structure search with the learned potential PET-MAD and D3 (141 atoms): 238 s on 16 vCPUs (AMD EPYC).", "r²SCAN+rVV10 relaxation of a slab in our DFT code, 3 runs (45 to 141 atoms): 51 to 261 s each on 16 vCPUs (Intel Xeon).", "r²SCAN+rVV10 single point of a slab in our DFT code, 3 runs (45 to 141 atoms): 102 to 248 s each on 16 vCPUs (Intel Xeon)."]}